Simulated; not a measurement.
{"formula": "Ba2Cu2ZrS5", "space_group": "C2/m", "property": "Seebeck coefficient against doping and temperature", "of": {"carriers": "holes"}, "method": {"name": "Boltzmann equation at a constant relaxation time, on HSE06's bands with spin–orbit coupling, as our own script fitted them to its levels and r²SCAN's", "program": "Our DFT code and BoltzTraP2 26.3.1", "known_error": "In our tests on 16 doped crystals with gaps under 1 eV in r²SCAN, it missed 66 measured coefficients by 20 μV/K in the median, and nine in ten by under 70."}, "notes": ["BoltzTraP2 interpolated the bands from 217 k-points that symmetry leaves distinct, and misses further points near the edges by about 1 meV.", "Each mass is that of one parabolic band with as many holes and the same conductivity or Seebeck coefficient. Those are of the holes alone, and count the undoped crystal's own among them.", "The values without an axis are for grains of all orientations side by side. In so low a symmetry the axes are the conductivity's principal ones, which are found anew at each doping and temperature.", "While one sign of carrier conducts, the coefficient depends on how the relaxation time changes with energy, and not on its length. The second set of values has scattering in proportion to the density of states, which in doped crystals missed measurements by more, nearly always falling short, and sometimes had the wrong sign.", "Doping only moves the Fermi level in the static crystal's bands, which is crude at 10²¹ per cm³. Phonon drag and polarons are left out, and whether the crystal can be so doped or so heated isn't calculated.", "The remaining notes are on the crystal's structure and ground state.", "r²SCAN puts Cu's and Ag's filled d levels too high, so such a compound's gap is typically 0.6 to 1.1 eV too narrow, and can close."], "caution": "Some of these results are doubtful; see the notes after them.", "structure": {"cell": {"a": 13.687, "b": 3.954, "c": 9.175, "beta": 116}, "sites": [["Ba", "4i", 0.1784, 0, 0.701], ["Cu", "4i", 0.4496, 0, 0.7099], ["Zr", "2a", 0, 0, 0], ["S", "2d", 0, 0.5, 0.5], ["S", "4i", 0.1423, 0, 0.2995], ["S", "4i", 0.3906, 0, 0.0547]], "relaxed_in": "r²SCAN", "starting_structure": "a calculated one, made by putting other elements into a structure from the Materials Project or the Crystallography Open Database and relaxing it with the learned potential PET-OMat"}, "values": {"net_doping_per_cm3": [1e+18, 1e+19, 1e+20, 1e+21], "seebeck_coefficient_microvolt_per_K": {"300 K": [470, 280, 141, 58], "600 K": [619, 423, 243, 100], "900 K": [501, 494, 304, 135]}, "seebeck_coefficient_with_scattering_by_density_of_states_microvolt_per_K": {"300 K": [385, 193, 45, 23], "600 K": [502, 307, 132, 43], "900 K": [342, 381, 198, 66]}, "seebeck_coefficient_by_axis_microvolt_per_K": {"best conducting": {"300 K": [448, 256, 115, 60], "600 K": [598, 403, 230, 98], "900 K": [370, 488, 304, 127]}, "second": {"300 K": [512, 324, 181, 62], "600 K": [656, 459, 269, 111], "900 K": [645, 509, 314, 149]}, "third": {"300 K": [479, 286, 130, 36], "600 K": [596, 399, 216, 77], "900 K": [560, 466, 276, 114]}}, "conductivity_over_relaxation_time_1e18_per_ohm_m_s": {"300 K": [0.038, 0.37, 3.0, 23], "600 K": [0.029, 0.28, 2.7, 22], "900 K": [0.03, 0.24, 2.3, 19]}, "conductivity_over_relaxation_time_by_axis_1e18_per_ohm_m_s": {"best conducting": {"300 K": [0.064, 0.61, 4.2, 34], "600 K": [0.04, 0.39, 3.5, 30], "900 K": [0.043, 0.31, 3.0, 26]}, "second": {"300 K": [0.029, 0.29, 3.2, 27], "600 K": [0.032, 0.32, 3.2, 26], "900 K": [0.034, 0.3, 3.0, 25]}, "third": {"300 K": [0.021, 0.21, 1.7, 9.0], "600 K": [0.015, 0.15, 1.3, 8.1], "900 K": [0.013, 0.11, 1.0, 7.2]}}, "undoped_seebeck_coefficient_microvolt_per_K": {"600 K": -144, "900 K": -112}, "undoped_seebeck_coefficient_with_scattering_by_density_of_states_microvolt_per_K": {"600 K": -237, "900 K": -244}, "undoped_seebeck_coefficient_by_axis_microvolt_per_K": {"best conducting": {"600 K": -393, "900 K": -331}, "second": {"600 K": 248, "900 K": 329}, "third": {"600 K": 339, "900 K": 235}}, "undoped_conductivity_over_relaxation_time_1e18_per_ohm_m_s": {"600 K": 0.00047, "900 K": 0.02}, "undoped_conductivity_over_relaxation_time_by_axis_1e18_per_ohm_m_s": {"best conducting": {"600 K": 0.00088, "900 K": 0.039}, "second": {"600 K": 0.00035, "900 K": 0.015}, "third": {"600 K": 0.00017, "900 K": 0.0063}}, "undoped_carriers_of_each_sign_per_cm3": {"600 K": 6800000000000000.0, "900 K": 3.4e+17}, "fermi_level_below_the_valence_band_top_eV": {"300 K": [-0.07, -0.01, 0.07, 0.23], "600 K": [-0.22, -0.1, 0.03, 0.22], "900 K": [-0.4, -0.23, -0.04, 0.19]}, "conductivity_mass_in_electron_masses": {"300 K": [0.75, 0.77, 0.93, 1.2], "600 K": [0.98, 0.99, 1.1, 1.3], "900 K": [1.2, 1.2, 1.2, 1.5]}, "seebeck_mass_in_electron_masses": {"300 K": [0.83, 0.86, 1.2, 2.0], "600 K": [1.3, 1.3, 1.5, 1.8], "900 K": [1.6, 1.6, 1.6, 1.8]}, "highest_power_factor_over_relaxation_time_1e10_W_per_m_K2_s": {"300 K": 8.8, "600 K": 24, "900 K": 36}, "doping_at_that_power_factor_per_cm3": {"300 K": 5e+20, "600 K": 6e+20, "900 K": 7e+20}, "seebeck_coefficient_at_that_power_factor_microvolt_per_K": {"300 K": 80, "600 K": 134, "900 K": 158}, "with_a_coefficient_of_at_least_100_microvolt_per_K": {"highest_power_factor_over_relaxation_time_1e10_W_per_m_K2_s": {"300 K": 8.3}, "doping_at_that_power_factor_per_cm3": {"300 K": 3e+20}, "seebeck_coefficient_at_that_power_factor_microvolt_per_K": {"300 K": 101}}, "gap_of_these_bands_eV": 0.95}, "ground_state": {"method": "r²SCAN", "program": "our DFT code", "energy_above_hull_meV_per_atom": 0, "magnetic_order": "none"}, "repeats": [{"of": "Boltzmann transport at a constant relaxation time", "report": ["VASP repeated HSE06, without spin–orbit coupling and on a coarser k-mesh, at 34 of the fit's k-points, chiefly those near the carriers' band edges. Its levels near the edges there differ from our DFT code's by up to 3 meV, and the fit was made again with those differences added. What the finer mesh and the coupling do to the bands is still our DFT code's, and is unchecked. The interpolation, the sums and what is assumed of the scattering are the same for both codes.", "The bands then have a gap of 0.95 eV.", "At the same dopings, the Seebeck coefficients in μV/K are 471, 280, 141 and 58 at 300 K; 620, 424, 244 and 101 at 600 K; 496, 494, 305 and 135 at 900 K.", "Undoped, the coefficient is −146 at 600 K; −113 at 900 K.", "The doped conductivities over the relaxation time, in 10¹⁸/(Ω m s), are 0.038, 0.37, 3.0 and 23 at 300 K; 0.029, 0.28, 2.7 and 21 at 600 K; 0.03, 0.24, 2.3 and 19 at 900 K."], "run_times": {"this_calculation": ["Our DFT code, HSE06 single point with band energies, 6 runs (10 atoms, 16 k-points): from 10 s (bands at 6 k-points) to 14 s (bands at 5 k-points) on 16 vCPUs (AMD EPYC), summing to 74 s.", "BoltzTraP2, band interpolation and Boltzmann transport (10 atoms, 6 bands, 217 irreducible k-points): 4 s on 4 vCPUs (AMD EPYC).", "BoltzTraP2, band interpolation and search for valleys (10 atoms, 6 bands, 217 irreducible k-points): 3 s on 4 vCPUs (AMD EPYC)."]}}], "notes_on_the_results": {"notes": ["The bands are r²SCAN's, corrected by a fit to HSE06's own levels at 41 k-points. Near the edges the fit misses a point that is left out of it by about 8 meV, on average.", "The bands have a gap of 0.95 eV, against a gap of 0.33 eV in r²SCAN with spin–orbit coupling. HSE06 was made self-consistent on a thin k-mesh, which can widen a narrow gap by about 0.05 eV.", "Within 0.3 eV of their top, the valence bands have maxima at Γ (one valley) and at Γ (one valley, 0.08 eV lower).", "The undoped crystal's own electrons and holes change the coefficient by 10 μV/K or more up to 10¹⁸ per cm³ at 900 K, and the second set's often at heavier doping and lower temperature too. Those values hang on the gap, and on giving electrons and holes the same relaxation time.", "The undoped values hang on the gap, and the coefficient above all on the assumption that electrons and holes have the same relaxation time. At 600 K they hold only for a perfect crystal, since a real one's defects can outnumber so few carriers. At 300 K the gap is too wide for the sums to give them.", "The highest power factor is sought among the dopings of 10¹⁷ to 10²¹ per cm³ that give the coefficient the carriers' own sign, and leave the Fermi level within 0.5 eV of the gap. At 300 K its coefficient is under 100 μV/K in size, so the carriers' own conduction of heat would leave a poor thermoelectric."]}, "run_times": {"this_property": ["Our DFT code, r²SCAN+SOC single point with band energies, 6 runs (10 atoms, 108 k-points): from 15 s (bands at 11 k-points) to 41 s (bands at 113 k-points) on 16 vCPUs (AMD EPYC), summing to 2.2 min.", "Our DFT code, HSE06+SOC single point with band energies, 2 runs (10 atoms, 24 k-points, light settings): 77 s (bands at 12 k-points) and 1.7 min (bands at 18 k-points) on 16 vCPUs (AMD EPYC).", "BoltzTraP2, band interpolation and Boltzmann transport (10 atoms, 6 bands, 217 irreducible k-points): 5 s on 4 vCPUs (AMD EPYC).", "BoltzTraP2, band interpolation and search for valleys (10 atoms, 6 bands, 217 irreducible k-points): 4 s on 4 vCPUs (AMD EPYC)."]}}